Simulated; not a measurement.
{"formula": "Zr6FeGa2", "space_group": "P-62m", "property": "magnetic moments under pressure", "method": {"name": "r²SCAN, from cells of slightly less and more volume with the shape and atoms relaxed, at 0 K", "program": "dft", "known_error": "In our tests of r²SCAN on three strongly magnetic metals, the net moment's fall with pressure was within 12% of the measured one in two of them, but three times too small in YFe₂, and in 29 crystals whose d ln m/d ln V was 1 or more, another meta-GGA found no magnetic order in half, and typically differed by a factor of two in the rest."}, "notes": ["The remaining notes are on the crystal's structure and ground state.", "r²SCAN puts the magnetic metals Cr, Fe and Co too low in energy beside many of their compounds, so one that has been made can seem unstable, most of all where that element is among its competing phases.", "r²SCAN can give a metal moments that are too large, or that the real one lacks, and can choose the wrong order."], "structure": {"cell": {"a": 7.844, "c": 3.363}, "sites": [["Zr", "3f", 0.4021, 0, 0], ["Zr", "3g", 0.7501, 0, 0.5], ["Fe", "1a", 0, 0, 0], ["Ga", "2d", "1/3", "2/3", 0.5]], "relaxed_in": "r²SCAN", "starting_structure": "a calculated one from the Materials Project"}, "values": {"log_moment_slope_with_log_volume": 5.7, "hydrostatic_bulk_modulus_GPa": 104}, "ground_state": {"method": "r²SCAN", "program": "dft", "energy_above_hull_meV_per_atom": 40, "magnetic_order": "antiferromagnetic"}, "notes_on_the_results": {"notes": ["With 2% less and more volume (steps of 0.02 in ln V), and the shape and atoms relaxed, in the same magnetic order, the pressure changes by +2.15 and −2.00 GPa, which is a bulk modulus of 104 GPa. Each 1% of volume changes a by 0.30% and c by 0.40%.", "The integral of the spin density's size, which is 0.32 μB per atom, changes by −11.74% when squeezed and by +11.06% when stretched, so d ln m/d ln V is 5.70."]}, "run_times": {"this_property": ["r²SCAN relaxation in a fixed cell, 8 runs (18 atoms, 264 k-points, spin-polarised): from 96 s (2 steps) to 2.8 min (4 steps) on 16 vCPUs (AMD EPYC), summing to 17 min."]}}